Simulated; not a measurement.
{"formula": "CrAu5", "space_group": "Cmmm", "property": "magnetocrystalline anisotropy and orbital moments", "method": {"name": "r²SCAN with spin–orbit coupling, in the projected form, by second variation, summed by tetrahedra", "program": "dft", "known_error": "On 20 ferromagnetic metals in our tests, given their measured structures and orders, it had the measured easy direction for 16 and the anisotropy constant within a factor of two for 10, but another order can reverse its sign. r²SCAN has no unique form for spins that can tilt. On 60 random magnets with small cells, in the DFT code but with smearing, older PAW data and coarser k-meshes, the spin–orbit part in its multicollinear form, which we trust less, differed from the projected form's by a median of 21%, and had the other sign for 6. In the projected form, second variation came within 10% of self-consistent runs for 56 of the 58 of those that had both."}, "notes": ["With so heavy an element, second variation can be a third off a self-consistent result.", "The anisotropy is for 0 K, and includes the dipolar energy. We haven't tested the orbital moments against measurements.", "An element's sites are numbered as they come in the structure.", "The remaining notes are on the crystal's structure and ground state.", "r²SCAN puts the magnetic metals Cr, Fe and Co too low in energy beside many of their compounds, so one that has been made can seem unstable, most of all where that element is among its competing phases.", "r²SCAN can give a metal moments that are too large, or that the real one lacks, and can choose the wrong order."], "structure": {"cell": {"a": 4.147, "b": 12.376, "c": 4.02}, "sites": [["Cr", "2a", 0, 0, 0], ["Au", "2c", 0.5, 0, 0.5], ["Au", "4i", 0, 0.3366, 0], ["Au", "4j", 0, 0.1636, 0.5]], "relaxed_in": "r²SCAN", "starting_structure": "a calculated one from the Alexandria database"}, "values": {"anisotropy_constant_MJ_per_m3": 0.92, "anisotropy_energy_meV_per_magnetic_atom": 0.59, "easy_axis": "b", "hard_axis": "c", "direction_is_clear_of_the_k_point_error": true, "orbital_moments_μB": {"spins along b": {"Cr": -0.026, "Au1": 0.009, "Au2": 0.018, "Au3": 0.009}, "spins along a": {"Cr": -0.029, "Au1": 0.018, "Au2": 0.019, "Au3": -0.002}}}, "ground_state": {"method": "r²SCAN", "program": "dft", "energy_above_hull_meV_per_atom": 10, "magnetic_order": "antiferromagnetic"}, "notes_on_the_results": {"notes": ["In the calculated order, spins are parallel out to 5.78 Å, and opposed in all of the Cr–Cr pairs at 6.53 Å and in all at 7.66 Å. The real crystal's pattern can be another.", "Spin–orbit coupling is added to the collinear state by second variation. In r²SCAN the spin moments within atomic spheres are Cr ±3.83, Au1 ±0.07, Au2 ±0.07, Au3 ±0.03 μB.", "The easiest direction is b. Spins along a cost 0.59 meV per magnetic atom more, and along c, the hardest, 0.80. The barrier between the first two is K = 0.92 MJ/m³, to within about 0.03 from the k-points and how they are summed.", "In meV per magnetic atom, the energy along a less that along b is made of +0.66 from spin–orbit coupling in second variation with smearing, +0.03 from removing the smearing and −0.10 from the dipolar fields between the atoms (without a sample's shape). Half the change in each element's spin–orbit energy is Cr −0.19, Au +0.74. That splits what two elements cause together equally between them, and would add up to the first part if second order were exact.", "Orbital moments are means over a site's atoms, projected on orthogonalised (Löwdin) atomic orbitals, in second variation, and positive where parallel to the atom's spin.", "The dipolar part is summed over the spin density of the run without spin–orbit coupling. It leaves out each atom's field on itself, taking an atom to be all the points that lie nearest to it.", "In its projected form, r²SCAN sees the spin density only along the direction that is being tested, so a tilt of the spins away from that direction has no exchange field.", "The finest k-mesh has 6,561 points. The directions' energies are summed on it by tetrahedra, which have no smearing but converge more slowly with the k-mesh. The density, the spin and orbital moments and the elements' shares have a Gaussian smearing of 0.1 eV. The PAW data and the cutoff, of 528 eV, are the defaults of the DFT code."]}, "run_times": {"this_property": ["r²SCAN single point (12 atoms, 243 k-points, spin-polarised): 11 s on 8 vCPUs (Intel Xeon).", "NumPy and SciPy, dipolar sum over the spin density: 3 s on 8 vCPUs (Intel Xeon).", "r²SCAN single point with force-theorem magnetic anisotropy, continued from the converged state, 2 runs (12 atoms, 243 k-points, spin-polarised): 4.2 min (1,944-point k-mesh for the non-self-consistent bands) and 10 min (6,561-point k-mesh for the non-self-consistent bands) on 8 vCPUs (Intel Xeon).", "Together these used 1.9 vCPU-hours."]}}